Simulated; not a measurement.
{"material": "amorphous SiO₂/largely crystalline HfO₂ with an oxide layer of 50% Ce and 50% Sn", "family": "dipole layers between amorphous silica and largely crystalline hafnia", "design": {"dopant": "Sn", "codopant": "Ce", "share": 50}, "added_cations_1e14_per_cm2": {"Ce": 3.63, "Sn": 3.63}, "method": "Learned potentials made this structure. NEP89 quenched the two films, and PET-MAD relaxed them, and then, with every mass set to 25 u, melted the middle of the stack at 5000 K, held it at 3200 K for 4.5 ps, cooled it to 1400 K in 9 ps and then to 100 K, and relaxed it. r²SCAN at 500 eV (PAW, Γ point, dipole correction) then relaxed it for up to 12 steps, towards 0.12 eV/Å. Atoms tagged 0 stayed where the potentials put them, and those tagged 2 moved as one body. The undoped stacks' and crystalline oxides' values were calculated beforehand in the DFT code, with the same PAW files. A threshold shift is the vacuum step of a blank, which is the same stack with a layer of HfO₂, less this stack's.", "check_against_measurements": "This method missed its check: for six elements, differences between mean shifts were 0.32 V off, where 0.25 was allowed and predicting no change gives 0.44. That supports a large change's direction, and not its size. The other quantities are unchecked. No measured shift was compared for Ce. No measured shift was compared for Sn.", "limits": "There is no silicon channel, gate metal or fixed charge, and the layer was put at the interface by hand. The potentials have no explicit long-range electrostatics. PET-MAD's energies favour large dipoles more than r²SCAN's do, so it probably exaggerates differences between layers. The slab's free faces can set its gap. The melt's height is fixed by an assumed volume for each oxide, which the added thickness mostly repeats.", "note": "This is one small glass. Its step scatters from glass to glass by 0.6 to 1.2 V, depending on the layer, so only the mean of many is a prediction. A state's shares are as the DFT code divides it among the atoms, and another division would give other shares.", "zero_of_the_shifts": "The blank only adds HfO₂ to HfO₂, which should shift nothing, yet its vacuum step lies 0.26 ± 0.05 V from that of the stack with no layer, for an unknown cause. So the zero of these shifts is unsure by about that much, and those from the blank were mostly more negative than the measured ones.", "threshold_shift_of_all_cells_V": {"mean": -0.331, "standard_error": 0.055, "cells": 119, "mean_from_the_stack_with_no_layer": -0.073}, "r2SCAN": {"vacuum_step_hafnia_less_silica_eV": -0.93, "slab_gap_eV": 0.812, "highest_filled_state_shares": {"O": 0.94, "Si": 0.01, "Hf": 0.02, "Sn": 0.0, "Ce": 0.02}, "lowest_empty_state_shares": {"O": 0.04, "Si": 0.0, "Hf": 0.0, "Sn": 0.0, "Ce": 0.96}, "threshold_shift_V": -0.409, "largest_force_left_eV_per_angstrom": 0.117, "dopants": {"Ce": {"effective_coordination_number": 4.95, "oxygen_bond_angstrom": 2.247, "share_of_its_oxygens_on_Si": 0.53, "share_of_its_oxygens_on_Hf": 0.42}, "Sn": {"effective_coordination_number": 5.27, "oxygen_bond_angstrom": 2.037, "share_of_its_oxygens_on_Si": 0.24, "share_of_its_oxygens_on_Hf": 0.67}}, "Si_O_Si_bridges": 38, "oxygens_on_one_Si": 20, "O_O_bonds": 0}, "structure_from_the_learned_potentials": {"cell_angstrom": [10.5, 10.5, 30.0], "elements": "O Si O O O O Si O O O Si O O O Si O O Si O Si O Si O O O Si O Si Si O Si Si O O O O Si O O O O O Si O O O O O Si Si Si Si O O O O O O O O Si O O Si Si Si O O Si O Si O Hf O O O Hf Hf Hf O O O Hf Hf O O O Hf Hf O O Hf O O O O Hf O O Hf Hf Hf O O O O O O Hf O Hf O O O O O Hf O Hf Hf O Hf O Hf O O O O O O Hf O Hf O O O O O Hf Hf O O O O O Sn O O Sn O O Ce O O Sn O Ce O Sn O Ce O O O Ce O O O", "tags": "101011110110010110111010100010111101110000100001001010100100000101101100222222211122122112121111122112221122211121212121212121212211221212111211111111111111111111111111", "positions_angstrom": [[6.613, 2.369, 11.365], [9.276, 6.598, 9.014], [7.44, 0.746, 16.921], [2.996, 5.014, 5.296], [8.33, 0.338, 11.094], [5.729, 9.633, 13.183], [1.73, 2.6, 14.986], [10.484, 9.28, 11.382], [1.563, 6.036, 7.028], [8.698, 6.205, 10.442], [1.855, 8.924, 18.109], [9.256, 2.443, 7.581], [2.486, 1.594, 9.021], [10.178, 9.429, 13.923], [8.118, 1.306, 7.47], [5.752, 0.106, 10.532], [1.946, 4.928, 12.677], [5.619, 5.34, 8.568], [9.347, 2.548, 21.025], [4.287, 9.877, 10.604], [5.196, 6.915, 13.373], [3.418, 9.474, 7.551], [4.046, 3.35, 11.628], [8.483, 7.932, 8.495], [5.629, 2.582, 17.102], [4.455, 5.193, 5.999], [5.246, 6.572, 5.637], [1.819, 4.564, 6.364], [10.353, 0.545, 14.074], [4.248, 5.209, 7.657], [6.812, 2.058, 16.148], [1.195, 2.285, 9.727], [2.651, 2.578, 13.586], [1.144, 1.065, 14.918], [0.328, 7.123, 8.96], [4.53, 8.389, 11.204], [0.055, 8.361, 12.747], [1.547, 2.854, 11.169], [0.644, 3.569, 8.868], [4.739, 2.2, 7.714], [10.146, 8.079, 6.586], [4.772, 8.794, 6.975], [8.131, 6.675, 11.875], [6.522, 4.073, 8.048], [7.016, 1.912, 6.436], [3.622, 9.763, 9.153], [6.17, 6.789, 8.095], [3.528, 0.304, 11.71], [5.922, 2.996, 6.957], [5.887, 7.631, 6.722], [7.033, 1.072, 10.444], [8.675, 8.676, 7.07], [6.214, 1.401, 14.729], [8.685, 10.321, 7.118], [0.086, 1.099, 9.946], [0.257, 4.085, 6.261], [2.465, 3.141, 6.885], [7.072, 7.884, 11.789], [2.119, 8.528, 7.404], [7.323, 1.287, 8.885], [10.026, 3.853, 7.714], [3.101, 0.407, 6.818], [5.366, 3.873, 5.697], [5.579, 8.165, 12.43], [0.922, 7.451, 7.466], [9.948, 0.323, 11.213], [7.448, 5.355, 12.542], [9.201, 5.213, 8.115], [2.541, 3.533, 12.226], [5.538, 5.32, 10.163], [3.167, 1.871, 7.566], [7.318, 8.254, 6.232], [9.696, 2.443, 23.174], [8.342, 9.447, 24.634], [3.091, 5.943, 24.644], [8.341, 5.943, 24.636], [9.709, 5.942, 23.167], [7.04, 4.19, 24.273], [9.709, 9.444, 23.165], [1.455, 7.36, 18.125], [7.45, 7.375, 15.014], [3.685, 4.047, 18.78], [1.794, 7.693, 24.274], [7.046, 7.694, 24.265], [4.02, 2.53, 20.954], [8.283, 0.707, 22.684], [5.892, 2.445, 24.702], [9.605, 0.436, 17.061], [8.102, 0.575, 20.582], [3.033, 4.186, 22.693], [9.267, 4.227, 18.825], [1.787, 0.695, 24.281], [10.335, 1.136, 12.571], [6.821, 2.105, 20.28], [7.084, 6.261, 20.291], [9.362, 7.285, 18.744], [5.255, 2.595, 19.066], [0.639, 2.443, 24.704], [5.562, 4.191, 22.889], [8.049, 4.339, 20.496], [2.922, 4.376, 20.644], [4.457, 5.944, 23.172], [0.313, 4.191, 22.891], [5.901, 5.948, 24.694], [7.925, 3.198, 15.808], [8.867, 9.161, 16.394], [3.045, 7.695, 22.69], [5.561, 0.697, 22.889], [4.445, 2.445, 23.181], [1.889, 6.284, 20.512], [0.4, 5.933, 19.214], [4.597, 7.362, 19.007], [5.902, 9.442, 24.695], [5.558, 3.915, 13.714], [5.572, 7.695, 22.878], [7.759, 5.436, 16.968], [7.04, 0.696, 24.273], [1.004, 4.821, 17.588], [4.456, 9.445, 23.173], [9.541, 4.161, 16.57], [3.083, 2.446, 24.662], [8.334, 7.845, 20.422], [8.284, 4.184, 22.685], [3.383, 7.649, 20.559], [0.65, 5.947, 24.698], [1.057, 4.056, 20.094], [3.09, 9.446, 24.646], [4.442, 0.729, 19.031], [0.313, 0.698, 22.89], [3.032, 0.707, 22.695], [3.096, 0.545, 20.516], [4.285, 9.411, 21.132], [1.788, 4.19, 24.28], [8.333, 2.445, 24.653], [5.61, 9.378, 15.964], [0.324, 7.694, 22.881], [4.286, 5.841, 21.118], [8.296, 7.696, 22.68], [8.677, 7.231, 16.735], [1.128, 5.841, 14.258], [7.107, 9.441, 19.948], [0.649, 9.441, 24.697], [9.111, 0.899, 15.011], [9.506, 5.894, 20.988], [1.34, 7.577, 13.249], [0.032, 2.521, 19.324], [2.642, 5.832, 15.384], [9.422, 7.176, 12.721], [6.062, 6.035, 18.44], [6.424, 4.248, 19.212], [3.278, 9.187, 17.376], [4.818, 1.356, 13.043], [1.544, 1.41, 19.843], [0.714, 9.904, 17.537], [5.887, 4.255, 11.768], [9.259, 0.878, 19.01], [5.297, 9.349, 18.027], [2.209, 9.229, 19.73], [2.972, 4.717, 16.98], [2.762, 2.896, 16.175], [7.274, 9.706, 14.925], [4.908, 5.501, 16.811], [9.987, 6.023, 15.634], [10.35, 2.378, 17.257], [6.183, 5.634, 14.872], [0.544, 3.744, 14.911], [6.887, 7.729, 17.776], [9.43, 9.451, 21.114]]}, "structure_after_r2SCAN": {"cell_angstrom": [10.5, 10.5, 30.0], "elements": "O Si O O O O Si O O O Si O O O Si O O Si O Si O Si O O O Si O Si Si O Si Si O O O O Si O O O O O Si O O O O O Si Si Si Si O O O O O O O O Si O O Si Si Si O O Si O Si O Hf O O O Hf Hf Hf O O O Hf Hf O O O Hf Hf O O Hf O O O O Hf O O Hf Hf Hf O O O O O O Hf O Hf O O O O O Hf O Hf Hf O Hf O Hf O O O O O O Hf O Hf O O O O O Hf Hf O O O O O Sn O O Sn O O Ce O O Sn O Ce O Sn O Ce O O O Ce O O O", "tags": "101011110110010110111010100010111101110000100001001010100100000101101100222222211122122112121111122112221122211121212121212121212211221212111211111111111111111111111111", "positions_angstrom": [[6.587, 2.283, 11.372], [9.276, 6.598, 9.014], [7.446, 0.604, 16.916], [2.996, 5.014, 5.296], [8.345, 0.295, 11.093], [5.683, 9.625, 13.161], [1.76, 2.513, 14.975], [10.497, 9.238, 11.382], [1.563, 6.036, 7.028], [8.676, 6.212, 10.434], [1.886, 8.779, 18.083], [9.256, 2.443, 7.581], [2.486, 1.594, 9.021], [10.205, 9.365, 13.924], [8.118, 1.306, 7.47], [5.804, -0.013, 10.478], [1.971, 4.858, 12.713], [5.619, 5.34, 8.568], [9.364, 2.409, 21.022], [4.303, 9.86, 10.592], [5.148, 6.908, 13.41], [3.418, 9.474, 7.551], [4.052, 3.313, 11.614], [8.483, 7.932, 8.495], [5.654, 2.455, 17.13], [4.455, 5.193, 5.999], [5.246, 6.572, 5.637], [1.819, 4.564, 6.364], [10.377, 0.476, 14.08], [4.248, 5.209, 7.657], [6.837, 1.94, 16.182], [1.188, 2.274, 9.724], [2.681, 2.49, 13.566], [1.181, 0.978, 14.913], [0.328, 7.123, 8.96], [4.443, 8.372, 11.228], [0.036, 8.297, 12.739], [1.541, 2.824, 11.172], [0.644, 3.569, 8.868], [4.739, 2.2, 7.714], [10.146, 8.079, 6.586], [4.772, 8.794, 6.975], [8.071, 6.653, 11.862], [6.522, 4.073, 8.048], [7.016, 1.912, 6.436], [3.622, 9.763, 9.153], [6.17, 6.789, 8.095], [3.591, 0.342, 11.691], [5.922, 2.996, 6.957], [5.887, 7.631, 6.722], [7.043, 1.006, 10.434], [8.675, 8.676, 7.07], [6.229, 1.32, 14.744], [8.685, 10.321, 7.118], [0.089, 1.078, 9.95], [0.257, 4.085, 6.261], [2.465, 3.141, 6.885], [6.984, 7.841, 11.775], [2.119, 8.528, 7.404], [7.323, 1.287, 8.885], [10.026, 3.853, 7.714], [3.101, 0.407, 6.818], [5.366, 3.873, 5.697], [5.507, 8.138, 12.436], [0.922, 7.451, 7.466], [9.965, 0.284, 11.216], [7.408, 5.314, 12.508], [9.201, 5.213, 8.115], [2.552, 3.476, 12.224], [5.534, 5.287, 10.166], [3.167, 1.871, 7.566], [7.318, 8.254, 6.232], [9.712, 2.306, 23.185], [8.357, 9.31, 24.646], [3.106, 5.806, 24.656], [8.356, 5.805, 24.647], [9.724, 5.804, 23.179], [7.055, 4.053, 24.285], [9.724, 9.307, 23.177], [1.507, 7.209, 18.133], [7.478, 7.241, 14.989], [3.697, 3.932, 18.792], [1.81, 7.555, 24.286], [7.062, 7.556, 24.277], [4.038, 2.396, 20.95], [8.298, 0.57, 22.696], [5.907, 2.308, 24.714], [9.626, 0.307, 17.078], [8.123, 0.424, 20.597], [3.048, 4.048, 22.705], [9.282, 4.094, 18.825], [1.802, 0.558, 24.293], [10.341, 1.085, 12.585], [6.828, 1.925, 20.271], [7.117, 6.142, 20.284], [9.39, 7.152, 18.736], [5.271, 2.461, 19.103], [0.654, 2.306, 24.715], [5.577, 4.053, 22.901], [8.082, 4.221, 20.511], [2.934, 4.245, 20.671], [4.472, 5.806, 23.183], [0.328, 4.053, 22.902], [5.916, 5.811, 24.705], [7.968, 3.048, 15.843], [8.863, 9.041, 16.389], [3.061, 7.558, 22.701], [5.576, 0.56, 22.901], [4.46, 2.307, 23.192], [1.897, 6.149, 20.538], [0.429, 5.8, 19.23], [4.615, 7.242, 19.007], [5.918, 9.304, 24.707], [5.575, 3.821, 13.694], [5.587, 7.557, 22.889], [7.758, 5.31, 16.965], [7.055, 0.559, 24.284], [1.016, 4.685, 17.589], [4.472, 9.308, 23.185], [9.553, 4.035, 16.6], [3.098, 2.309, 24.674], [8.376, 7.718, 20.442], [8.299, 4.047, 22.697], [3.4, 7.514, 20.575], [0.665, 5.809, 24.71], [1.077, 3.918, 20.087], [3.106, 9.309, 24.657], [4.463, 0.592, 19.026], [0.328, 0.56, 22.902], [3.047, 0.57, 22.706], [3.131, 0.412, 20.522], [4.293, 9.272, 21.141], [1.804, 4.053, 24.292], [8.349, 2.308, 24.665], [5.656, 9.257, 15.91], [0.339, 7.556, 22.892], [4.3, 5.709, 21.117], [8.312, 7.558, 22.692], [8.685, 7.11, 16.751], [1.136, 5.751, 14.294], [7.147, 9.288, 19.946], [0.664, 9.303, 24.708], [9.137, 0.804, 15.025], [9.53, 5.762, 20.988], [1.292, 7.466, 13.236], [0.055, 2.374, 19.337], [2.659, 5.731, 15.408], [9.331, 7.194, 12.72], [6.075, 5.906, 18.466], [6.438, 4.12, 19.254], [3.288, 9.053, 17.311], [4.846, 1.329, 13.091], [1.553, 1.261, 19.88], [0.727, 9.748, 17.526], [5.888, 4.186, 11.751], [9.268, 0.737, 19.008], [5.29, 9.22, 17.993], [2.274, 9.103, 19.686], [2.973, 4.606, 17.008], [2.806, 2.804, 16.149], [7.322, 9.586, 14.892], [4.91, 5.382, 16.832], [9.995, 5.903, 15.655], [10.382, 2.243, 17.267], [6.118, 5.599, 14.902], [0.573, 3.642, 14.898], [6.876, 7.584, 17.719], [9.467, 9.316, 21.116]]}, "run_times": ["melt and quench of 2 cells with the learned potential PET-MAD, 64 runs (168 atoms): 2,200 to 5,643 s each on 4 vCPUs (AMD EPYC, Intel Xeon).", "r²SCAN relaxation, 127 runs (168 atoms): 482 to 7,716 s each on 16 vCPUs (AMD EPYC, Intel Xeon).", "HSE06 single point, 4 runs (168 atoms): 494 to 1,278 s each on 16 vCPUs (AMD EPYC, Intel Xeon)."]}